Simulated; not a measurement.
{"formula": "Cu5Si", "space_group": "P-62m", "property": "plasma frequency and Fermi velocity", "method": {"name": "r²SCAN", "program": "The DFT code and BoltzTraP2 26.3.1", "known_error": "In our tests on 28 metals, its plasma frequencies missed the measured ones by 13% in the median and were mostly too high, most of all in the magnets Fe and FeSn, at 1.7 and 2.6 times the measured."}, "notes": ["BoltzTraP2 interpolated the bands from 243 irreducible k-points. The sums over the Fermi surface are at 300 K, without spin–orbit coupling. The plasma frequency is Drude's, unscreened. All electrons are taken to have one mean free path λ, which isn't calculated. Correlations that make electrons heavier are left out."], "structure": {"cell": {"a": 4.401, "c": 4.119}, "sites": [["Cu", "2c", "1/3", "2/3", 0], ["Cu", "3g", 0.3264, 0, 0.5], ["Si", "1a", 0, 0, 0]], "relaxed_in": "r²SCAN", "starting_structure": "a calculated one from the Alexandria database"}, "values": {"plasma_frequency_eV": 7.14, "rms_fermi_velocity_1e5_m_per_s": 8.46, "resistivity_times_mean_free_path_1e-16_ohm_m2": 8.44, "lowest_plasma_frequency_eV": 6.65, "highest_plasma_frequency_eV": 8.03, "resistivity_times_mean_free_path_along_best_axis_1e-16_ohm_m2": 7.41, "resistivity_times_mean_free_path_along_worst_axis_1e-16_ohm_m2": 9.07}, "ground_state": {"method": "r²SCAN", "program": "dft", "energy_above_hull_meV_per_atom": 15, "magnetic_order": "none"}, "notes_on_the_results": {"notes": ["The plasma frequency is 6.65 eV in the ab plane and 8.03 along c, with a root mean square of 7.14.", "The resistivity times λ is 9.07 × 10⁻¹⁶ Ω m² in the ab plane and 7.41 along c, with a harmonic mean of 8.44."]}, "run_times": {"this_property": ["r²SCAN single point with band energies, 3 runs (6 atoms, 810 k-points): from 12 s (bands at 96 k-points) to 18 s (bands at 320 k-points) on 4 vCPUs (AMD EPYC), summing to 45 s.", "BoltzTraP2, band interpolation and Boltzmann transport, 2 runs (6 atoms, 4 bands): 8 s (96 irreducible k-points) and 9 s (243 irreducible k-points) on 4 vCPUs (AMD EPYC).", "Together these used 4.1 vCPU-minutes."]}}